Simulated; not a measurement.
{"formula": "Mn(PF6)2", "space_group": "P-1", "property": "magnetic ground state among collinear orders", "method": {"name": "r²SCAN+U+rVV10 (U = 1.7 eV on Mn)", "program": "dft", "known_error": "On oxides and halides with a U in our tests, it told rightly whether a magnet has a net moment or is an antiferromagnet in 158 of 184, missed measured ordered moments by 0.3 μB on average, and gave an order to 10 of 11 that really have none. Its competing phases and elements may have used any of our builds. Put on one zero, their energies agreed within 0.13 meV per atom in nine of ten, but about one magnetic run in fifty ended in another state."}, "notes": ["The moments are spins alone, and a site's is that within a sphere whose radius is about 0.4 of its atom's shortest bond.", "In our tests on five chlorides and bromides, the gap in r²SCAN with a U was up to 1.5 eV too narrow. We have tested no fluoride, whose gap may be several eV too narrow."], "caution": "Some of these results are doubtful; see the notes after them.", "structure": {"cell": {"a": 4.787, "b": 5.199, "c": 8.165, "alpha": 74.35, "beta": 90.19, "gamma": 62.11}, "sites": [["Mn", "1a", 0, 0, 0], ["P", "2i", 0.2504, 0.5103, 0.7375], ["F", "2i", -0.0039, 0.7179, 0.574], ["F", "2i", 0.0045, 0.712, 0.8562], ["F", "2i", 0.0791, 0.2895, 0.788], ["F", "2i", 0.4157, 0.7145, 0.7163], ["F", "2i", 0.5057, 0.714, 0.3522], ["F", "2i", 0.5039, 0.7171, 0.0714]], "relaxed_in": "r²SCAN+U+rVV10 (U = 1.7 eV on Mn)", "starting_structure": "a guess, made by putting other elements into another crystal's structure, and relaxing or resizing it with learned potentials"}, "values": {"magnetic_order": "antiferromagnetic", "kind_of_order_is_decided_in_this_method": true, "net_moment_μB_per_formula_unit": 0.0, "site_moments_μB": {"Mn": [4.31, -4.31]}, "list_of_orders": [{"order": "the ground state's order (spins opposed in none of the Mn–Mn pairs at 4.79 Å, all at 5.16 Å and all at 8.16 Å)", "energy_meV_per_magnetic_atom": -0.7}, {"order": "spins opposed in none of the Mn–Mn pairs at 4.79 Å, all at 5.16 Å and none at 8.16 Å", "energy_meV_per_magnetic_atom": -0.7}, {"order": "spins opposed in all of the Mn–Mn pairs at 4.79 Å, none at 5.16 Å and all at 8.16 Å", "energy_meV_per_magnetic_atom": -0.4}, {"order": "spins opposed in all of the Mn–Mn pairs at 4.79 Å, none at 5.16 Å and none at 8.16 Å", "energy_meV_per_magnetic_atom": -0.4}, {"order": "parallel spins", "energy_meV_per_magnetic_atom": 0}]}, "ground_state": {"method": "r²SCAN+U+rVV10", "program": "dft", "energy_above_hull_meV_per_atom": 0}, "notes_on_the_results": {"notes": ["By their coarse meshes of k-points, the list's energies can be several meV off.", "The lowest orders that were compared lie within 1 meV per magnetic atom of each other, so in this method the crystal would order only below about 10 K, if at all, unless other pairs of spins couple more strongly.", "Spins are parallel out to 4.79 Å, and opposed in all of the Mn–Mn pairs at 5.16 Å and in all at 5.20 Å. The spins form alternating (011) layers, 4.4 Å apart.", "This is the lowest state found from eight collinear starts. The list's distances and energies, per Mn, are from rougher runs with fewer k-points, on the structure relaxed from parallel spins. With the full k-points, and relaxed only where that promised a gain, this state lies 0.7 meV per Mn below parallel spins. Relaxing this order promised next to no gain, so its structure is the one to which the parallel start relaxed. The list leaves out further states, from −0.4 up."]}}